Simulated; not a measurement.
{"formula": "Cs2Sc2ZrSe6", "space_group": "C2/m", "property": "electric field gradients and quadrupole couplings", "method": {"name": "r²SCAN+rVV10", "program": "dft", "known_error": "In our tests on 74 crystals, 83 quadrupole couplings of various elements lay typically 10% from the measured ones, and within 25% four times in five, though small ones can be far off."}, "notes": ["The gradients are for atoms at rest. Vzz is the tensor's principal value of largest size. A coupling is the size of eQVzz/h, for the isotope's tabulated quadrupole moment Q (Stone, IAEA, INDC(NDS)-0833, 2021). A site's number counts its element's sites in the structure's order.", "The remaining notes are on the crystal's structure and ground state.", "The gap in r²SCAN+rVV10 is typically 20 to 30% too narrow, by our tests."], "values": {"sites": {"Cs": {"Vzz_1e21_V_per_m2": -13.8, "asymmetry": 0.0, "isotope": "133Cs", "quadrupole_coupling_size_MHz": 1.14, "highest_NQR_line_MHz": 0.245}, "Sc": {"Vzz_1e21_V_per_m2": -0.22, "asymmetry": 0.12, "Vzz_axis": "along c", "isotope": "45Sc", "quadrupole_coupling_size_MHz": 1.15, "highest_NQR_line_MHz": 0.247}, "Zr": {"Vzz_1e21_V_per_m2": -0.35, "asymmetry": 0.17, "isotope": "91Zr", "quadrupole_coupling_size_MHz": 1.47, "highest_NQR_line_MHz": 0.44}, "Se1": {"Vzz_1e21_V_per_m2": -1.18, "asymmetry": 0.63}, "Se2": {"Vzz_1e21_V_per_m2": -0.81, "asymmetry": 0.11}}}, "structure": {"cell": {"a": 6.764, "b": 11.722, "c": 8.757, "beta": 105.04}, "sites": [["Cs", "4g", 0, 0.1669, 0], ["Sc", "4h", 0, 0.3328, 0.5], ["Zr", "2c", 0, 0, 0.5], ["Se", "4i", 0.2737, 0, 0.3218], ["Se", "8j", 0.227, 0.1645, 0.6785]], "relaxed_in": "r²SCAN+rVV10", "starting_structure": "a calculated one from the Alexandria database"}, "ground_state": {"method": "r²SCAN+rVV10", "program": "dft", "energy_above_hull_meV_per_atom": 0, "magnetic_order": "none"}, "run_times": {"this_property": ["r²SCAN+rVV10 single point with electric field gradients (11 atoms, 120 k-points): 11 s on 16 vCPUs (Intel Xeon)."]}}